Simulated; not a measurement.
{"formula": "CrHfF6", "space_group": "I4/mmm", "property": "refractive index and optical absorption", "method": {"name": "r²SCAN+U by independent particles, moved to HSE06's gap, without excitons, local fields, phonons or spin–orbit coupling", "program": "dft", "known_error": "We have no test on magnets, and in our tests on 54 other crystals with direct gaps over 1.2 eV, it missed the refractive index measured below the gap by 3% on average."}, "notes": ["The onsets share the error of HSE06's gap. In our tests on 44 magnetic insulators of 3d metals, HSE06 missed the measured gap, mostly an edge of absorption, by 0.7 eV on average, and was usually too wide.", "The remaining notes are on the crystal's structure and ground state.", "In our tests on five chlorides and bromides, the gap in r²SCAN with a U was up to 1.5 eV too narrow. We have tested no fluoride, whose gap may be several eV too narrow.", "r²SCAN+U can choose the wrong magnetic order, or give one to a crystal that really has none."], "caution": "Some of these results are doubtful; see the notes after them.", "structure": {"cell": {"a": 5.682, "c": 8.57}, "sites": [["Cr", "2a", 0, 0, 0], ["Hf", "2b", 0, 0, 0.5], ["F", "4e", 0, 0, 0.2693], ["F", "8h", 0.2495, 0.2495, 0]], "relaxed_in": "r²SCAN+U (U = 1 eV on Cr)", "starting_structure": "a calculated one, made by putting other elements into a structure from the Materials Project or the Crystallography Open Database and relaxing it with the learned potential PET-OMat"}, "values": {"refractive_index_at_long_wavelengths": 1.42, "electronic_permittivity": 2.01, "refractive_index_at_589_nm": 1.43, "birefringence_at_long_wavelengths": 0.007, "birefringence_at_589_nm": 0.007, "abbe_number": 68, "onset_of_direct_absorption_at_1_per_μm_eV": 4.09, "onset_above_band_gap_eV": 0.2, "onset_of_direct_absorption_at_10_per_μm_eV": 6.81, "direct_absorption_at_589_nm_per_μm": 0, "efficiency_of_an_ideal_solar_cell_0.5_μm_thick_by_direct_absorption_percent": 0.0}, "ground_state": {"method": "r²SCAN+U", "program": "dft", "energy_above_hull_meV_per_atom": 34, "magnetic_order": "antiferromagnetic"}, "notes_on_the_results": {"notes": ["Every transition is moved up by 2.11 eV, which makes the least direct gap 3.98 eV, as in HSE06. The band gap in HSE06 is 3.89 eV, and without phonons nothing is absorbed between the two.", "The transition across r²SCAN+U's least direct gap is forbidden or nearly so: its Kane energy 2|p|²/m is under 0.01 eV. No transition at that point up to 3.0 eV higher has a mean Kane energy of 1 eV.", "Some polarisation reaches 1 per μm at 4.06 eV, and each has done so by 5.61 eV. But they don't all reach it at once until 6.81 eV. By axis, it is first reached at 4.06 eV across c and 5.60 eV along c.", "Up to 11 eV, the mean ε₂, smoothed, has peaks of 1.1 at 6.9 eV and 0.39 at 9.6 eV.", "The shift exceeds the gap that it corrects, so the strength of the absorption near the edge is uncertain. Where that absorption is strong, the index is uncertain too, even at long wavelengths. In a magnet one shift for all transitions is crude, and those within an ion's own shell, which colour many such crystals, are missing.", "The remaining notes are on the crystal's structure and ground state.", "The lowest calculated mixture of competing phases rests on the fitted energy of Cr, with which that metal's compounds are usually off by 0.1 eV for each of its atoms, and seldom by over 0.3. Alloys and other metal-rich compounds of Cr are left out in r²SCAN+U, and one of them might lower the mixture."]}, "run_times": {"this_property": ["HSE06 single point (16 atoms, 32 k-points, spin-polarised): 16 s on 16 vCPUs (AMD EPYC).", "r²SCAN+U single point with independent-particle optics, 2 runs (16 atoms, 216 k-points, spin-polarised): 43 s (1 k-point for the optics, 45 empty bands) and 16 min (76 empty bands) on 16 vCPUs (AMD EPYC).", "Together these used 4.6 vCPU-hours."]}}